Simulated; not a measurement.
{"formula": "Cs2Pb2UTe6", "space_group": "C2/m", "property": "spin–orbit splittings at the band edges", "method": {"name": "r²SCAN with spin–orbit coupling", "program": "dft", "known_error": "In our tests on 11 semiconductors with no atom heavier than tellurium, r²SCAN's split-off energies were typically 5% under the measured ones (in Carrier and Wei, arXiv:cond-mat/0403409), while its gaps are usually too narrow, and its spin splittings have had only one test against measurement (Sakano et al., arXiv:1205.3005)."}, "notes": ["The bands, and so the gap, were made self-consistent with spin–orbit coupling, with no atom moved.", "The crystal has an inversion, which with time reversal keeps every level twofold, so no band's spins are split.", "Coordinates of k are in the reciprocal axes of the conventional cell.", "The remaining notes are on the crystal's structure and ground state.", "Without spin–orbit coupling, the gap in r²SCAN+rVV10 of a compound of Pb, Bi or Po can be far wider than the real one, as it is in PbTe and Bi₂Te₃.", "With spin–orbit coupling a gap in r²SCAN+rVV10 is usually too narrow, so it needn't be nearer the real one than the gap without."], "values": {"r²SCAN_gap_without_the_coupling_eV": 0.65, "r²SCAN_gap_with_the_coupling_eV": 0.5, "valence_top_at": "zone-boundary point k = (0, 0, 0.5)", "conduction_bottom_at": "near k = (0.67, 0, −0.17)", "valence_spin_splitting_meV": 0, "valence_spin_splitting_coefficient_α_eV_Å": 0, "conduction_spin_splitting_meV": 0, "conduction_spin_splitting_coefficient_α_eV_Å": 0}, "structure": {"cell": {"a": 7.853, "b": 13.614, "c": 9.345, "beta": 108.07}, "sites": [["Cs", "4g", 0, 0.1754, 0], ["Pb", "4h", 0, 0.329, 0.5], ["U", "2c", 0, 0, 0.5], ["Te", "4i", 0.237, 0, 0.312], ["Te", "8j", 0.2259, 0.1502, 0.6941]], "relaxed_in": "r²SCAN+rVV10", "starting_structure": "a calculated one from the Alexandria database"}, "ground_state": {"method": "r²SCAN+rVV10", "program": "dft", "energy_above_hull_meV_per_atom": 97, "magnetic_order": "none"}, "notes_on_the_results": {"notes": ["Without the coupling, the conduction edge at the zone-boundary point k = (0.5, 0.5, 0) has three levels within 218 meV. With it, the second pair of levels there lies 400 meV higher than the first, and the third 520 meV higher. The closest fit to one threefold level has a split-off energy of 424 meV. That doesn't count as a value, since they may be unrelated f levels of U.", "Without the coupling, the valence edge isn't a threefold level that lies clear of the other bands, so it gets no split-off energy."]}, "run_times": {"this_property": ["r²SCAN single point, 2 runs (11 atoms): 13 s (3×3×3 k-mesh) and 32 s (100 k-points) on 4 vCPUs (Intel Xeon).", "r²SCAN single point with band energies, 2 runs (11 atoms, 48 k-points): 16 s (bands at 98 k-points) and 17 s (bands at 44 k-points) on 16 vCPUs (Intel Xeon).", "r²SCAN+SOC single point with band energies (11 atoms, 40 k-points, with a search for the band edges over many further k-points): 28 s on 16 vCPUs (Intel Xeon).", "Together these used 19 vCPU-minutes."]}}